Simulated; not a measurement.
{"formula": "Sr2MgAg3Ga4", "space_group": "P-4m2", "property": "orbital make-up of the electronic states", "method": {"name": "r²SCAN, with Löwdin's projections of the states", "program": "our DFT code", "known_error": "In our tests on 61 crystals, our DFT code and VASP agreed within 0.05 eV on a centre and 1 point on a share nine times in ten, but another choice of orbitals often changes a share by 10 to 60% of itself, and typically moves a centre by 0.1 eV, or by 0.3 for an early metal's d and 0.7 for a metal's p."}, "notes": ["Our DFT code projects the states on free atoms' orbitals, made orthogonal by Löwdin's method, and our own script averages over energy, so counts and shares are approximate.", "A shell's centre is the mean energy of the middle 80% of its filled states, over all its element's atoms, and its marks are the means around their 10% and 90% points. Its count includes its share of the bonds, so a formally empty shell has one too.", "Energies are from the Fermi level, and states are counted down to −12 eV, or −17 for Ga 4s and Ga 4p. A shell may have gaps between its marks, so its centre is a mean and needn't be a level. Weight in a distant band can pull a mark far out, and the centre too.", "Densities of states are of both spins, and are converged to about 5%, except beside narrow peaks and in dips. Those at the Fermi level are averaged over about 0.1 eV, so beside a steep edge they take in its tail.", "The rest of the states lies in shells that aren't named, such as most elements' outer s, or in no orbital, as between the atoms. Most metals' empty p shells aren't projected on, so their neighbours' counts and shares take in part of that weight.", "The empty d shell of Sr is projected on for the shares, and not for the counts.", "The d shell of Sr is wide enough to take in part of the neighbours' states, so its weight at the Fermi level can be too high."], "values": {"filled_shells": {"Ag 4d": {"electrons_per_atom": 9.7, "centre_eV": -5.2, "lower_mark_eV": -6.0, "upper_mark_eV": -4.3}, "Ga 4s": {"electrons_per_atom": 1.5, "centre_eV": -6.07, "lower_mark_eV": -8.2, "upper_mark_eV": -1.8}, "Ga 4p": {"electrons_per_atom": 2.7, "centre_eV": -2.11, "lower_mark_eV": -5.8, "upper_mark_eV": -0.3}}, "states_at_the_fermi_level_per_eV_per_atom": 0.51, "mean_states_per_eV_per_atom_in_ranges_from_the_fermi_level": {"−1.5 to 0 eV": 0.47, "−0.3 to 0 eV": 0.53, "0 to 0.3 eV": 0.48, "0 to 1.5 eV": 0.37}, "shares_at_the_fermi_level_percent": {"Ga 4p": 60, "Sr 4d": 22, "Ag 4d": 4, "Ga 4s": 4, "the rest": 9}, "states_at_the_fermi_level_per_eV_per_atom_of_its_element": {"Sr 4d": 0.55, "Ag 4d": 0.076, "Ga 4s": 0.05, "Ga 4p": 0.76}}, "structure": {"cell": {"a": 4.415, "c": 11.416}, "sites": [["Sr", "2g", 0, 0.5, 0.2562], ["Mg", "1a", 0, 0, 0], ["Ag", "1b", 0.5, 0.5, 0], ["Ag", "2g", 0, 0.5, 0.6302], ["Ga", "1c", 0.5, 0.5, 0.5], ["Ga", "1d", 0, 0, 0.5], ["Ga", "2g", 0, 0.5, 0.8594]], "relaxed_in": "r²SCAN", "starting_structure": "a calculated one from the Alexandria database"}, "ground_state": {"method": "r²SCAN", "program": "our DFT code", "energy_above_hull_meV_per_atom": 99, "magnetic_order": "none"}, "notes_on_the_results": {"notes": ["Within 1.5 eV of the Fermi level the density of states, per eV and atom and averaged over about 0.1 eV, is highest (0.60) at −0.50 eV. It stays above half of that from −2.03 to +0.97 eV, which reaches beyond those 1.5 eV. Within 1.5 eV of the Fermi level it is lowest (0.27) at the upper end of that range."]}, "run_times": {"this_property": ["Our DFT code, r²SCAN single point with density of states, 2 runs (10 atoms, 192 k-points, 1,350-point k-mesh for the density of states): 31 to 32 s each on 16 vCPUs (AMD EPYC).", "Of these, the runs added for the analysis of the shells (methods run: r²SCAN) used 8.3 vCPU-minutes.", "Of these, the runs added for the analysis of the Fermi level (methods run: r²SCAN) used 8.5 vCPU-minutes.", "A calculation may also rest on runs that weren't added for it."]}}